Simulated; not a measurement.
{"formula": "Ca11Si9As16", "space_group": "P1", "property": "band gap", "method": {"name": "HSE06, without phonons or spin–orbit coupling, but for the values that name the coupling", "program": "dft", "known_error": "In our tests on 150 semiconductors to which it gave 1 to 4 eV, HSE06 missed the measured gap by 0.3 eV on average, and was up to about 1 eV too narrow in ionic ones."}, "notes": ["HSE06's band edges were sought on its k-mesh, at points where the ground state's bands lie at or near their edges, and where its own levels pointed to a narrower gap. So a place that symmetry doesn't fix is usually taken from those bands, and is only rough.", "Coordinates of k are in the reciprocal axes of the conventional cell."], "caution": "The crystal's structure or ground state is in some doubt; see the notes after the results.", "structure": {"cell": {"a": 7.119, "b": 7.287, "c": 17.576, "alpha": 90.28, "beta": 89.71, "gamma": 111.42}, "sites": [["Ca", "1a", 0, 0, 0], ["Ca", "1a", -0.002, 0.9667, 0.2577], ["Ca", "1a", 0.4799, 0.5253, 0.7551], ["Ca", "1a", 0.479, 0.4906, 0.5049], ["Ca", "1a", 0.4856, 0.4838, -0.0008], ["Ca", "1a", 0.4926, 0.0066, 0.8795], ["Ca", "1a", 0.4966, 0.0033, 0.3809], ["Ca", "1a", 0.4995, 0.965, 0.1242], ["Ca", "1a", 0.9761, 0.4883, 0.8782], ["Ca", "1a", 0.9818, 0.4852, 0.3825], ["Ca", "1a", 0.9921, 0.0161, 0.5017], ["Si", "1a", 0.0163, 0.9585, 0.8087], ["Si", "1a", 0.0665, 0.4316, 0.1811], ["Si", "1a", 0.4155, 0.0715, 0.6808], ["Si", "1a", 0.4571, 0.5349, 0.3124], ["Si", "1a", 0.5308, 0.971, 0.57], ["Si", "1a", 0.5665, 0.4316, 0.2006], ["Si", "1a", 0.9154, 0.0759, 0.6997], ["Si", "1a", 0.9581, 0.5338, 0.0695], ["Si", "1a", 0.9911, 0.5994, 0.6212], ["As", "1a", 0.202, 0.7807, 0.7432], ["As", "1a", 0.2224, 0.26, 0.6373], ["As", "1a", 0.2324, 0.7518, 0.5124], ["As", "1a", 0.232, 0.2409, 0.872], ["As", "1a", 0.2363, 0.7366, 0.0009], ["As", "1a", 0.2448, 0.2507, 0.3741], ["As", "1a", 0.2588, 0.2427, 0.1381], ["As", "1a", 0.2628, 0.7085, 0.255], ["As", "1a", 0.725, 0.7875, 0.6295], ["As", "1a", 0.7189, 0.2535, 0.7451], ["As", "1a", 0.7314, 0.7403, 0.3815], ["As", "1a", 0.7405, 0.7539, 0.8782], ["As", "1a", 0.7348, 0.2501, 0.5071], ["As", "1a", 0.7467, 0.2477, 0.0082], ["As", "1a", 0.7578, 0.2435, 0.2438], ["As", "1a", 0.7641, 0.708, 0.1278]], "relaxed_in": "r²SCAN", "starting_structure": "a calculated one from the Materials Project"}, "values": {"band_gap_eV": 1.17, "gap_type": "indirect", "valence_top_at": "near k = (0.25, 0.25, −0.42)", "conduction_bottom_at": "near k = (0.44, −0.46, 0.02)", "least_direct_gap_eV": 1.45, "least_direct_gap_at": "near k = (0.34, −0.6, 0.48)", "band_gap_with_spin_orbit_eV": 1.15}, "ground_state": {"method": "r²SCAN", "program": "dft", "energy_above_hull_meV_per_atom": 53, "band_gap_eV": 0.88, "magnetic_order": "none"}, "notes_on_the_results": {"notes": ["The gap with spin–orbit coupling is HSE06's, less the 0.02 eV that the coupling takes from the gap in r²SCAN on this structure.", "The remaining notes are on the crystal's structure and ground state.", "The crystal's relaxation moved far from the starting structure."]}, "run_times": {"this_property": ["HSE06 single point with band energies (36 atoms, 9 k-points, bands at 11 k-points): 2.2 min on 32 vCPUs (Intel Xeon).", "r²SCAN+SOC single point with band energies (36 atoms, 24 k-points, with a search for the band edges over many further k-points): 6.2 min on 16 vCPUs (AMD EPYC).", "Together these used 2.8 vCPU-hours.", "Of these, the runs added for a study of the band edges with spin–orbit coupling (methods run: r²SCAN+SOC) used 99 vCPU-minutes.", "A calculation may also rest on runs that weren't added for it."]}}